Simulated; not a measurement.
{"formula": "BaMgSn3", "space_group": "I4mm", "property": "plasma frequency and Fermi velocity", "method": {"name": "r²SCAN", "program": "The DFT code and BoltzTraP2 26.3.1", "known_error": "In our tests on 28 metals, its plasma frequencies missed the measured ones by 13% in the median and were mostly too high, most of all in the magnets Fe and FeSn, at 1.7 and 2.6 times the measured."}, "notes": ["BoltzTraP2 interpolated the bands from 153 irreducible k-points. The sums over the Fermi surface are at 300 K, without spin–orbit coupling. The plasma frequency is Drude's, unscreened. All electrons are taken to have one mean free path λ, which isn't calculated. Correlations that make electrons heavier are left out.", "The remaining notes are on the crystal's structure and ground state.", "r²SCAN puts grey tin, the reference for Sn, about 0.1 eV per atom too far below white tin, the metal (against the real difference in Mehl et al., arXiv:2010.07168). So a metal's formation energy can be about 0.1 eV too high for each Sn atom, as our fit to measured intermetallics also finds, with a wide scatter. That changes its energy above the hull only where elemental Sn is a competing phase."], "caution": "The crystal's structure or ground state is in some doubt; see the notes after the results.", "values": {"plasma_frequency_eV": 5.23, "rms_fermi_velocity_1e5_m_per_s": 9.36, "resistivity_times_mean_free_path_1e-16_ohm_m2": 18.7, "lowest_plasma_frequency_eV": 1.51, "highest_plasma_frequency_eV": 6.31, "resistivity_times_mean_free_path_along_best_axis_1e-16_ohm_m2": 13.2, "resistivity_times_mean_free_path_along_worst_axis_1e-16_ohm_m2": 117}, "structure": {"cell": {"a": 5.269, "c": 11.202}, "sites": [["Ba", "2a", 0, 0, 0], ["Mg", "2a", 0, 0, 0.3626], ["Sn", "2a", 0, 0, 0.6163], ["Sn", "4b", 0, 0.5, 0.2465]], "relaxed_in": "r²SCAN", "starting_structure": "a calculated one from the Alexandria database"}, "ground_state": {"method": "r²SCAN", "program": "dft", "energy_above_hull_meV_per_atom": 73, "magnetic_order": "none"}, "notes_on_the_results": {"notes": ["The plasma frequency is 6.31 eV in the ab plane and 1.51 along c, with a root mean square of 5.23. On their own k-mesh, these sums have 0.37 states per eV and atom at the Fermi level.", "The resistivity times λ is 13.2 × 10⁻¹⁶ Ω m² in the ab plane and 117 along c, with a harmonic mean of 18.7.", "The remaining notes are on the crystal's structure and ground state.", "Another structure of this formula, one from Alexandria in space group C2, lies 12 meV per atom below the crystal."]}, "run_times": {"this_property": ["r²SCAN single point with band energies, 2 runs (5 atoms, 288 k-points): 22 s (bands at 66 k-points) and 35 s (bands at 153 k-points) on 4 vCPUs (Intel Xeon).", "r²SCAN single point with band energies (5 atoms, 288 k-points, bands at 320 k-points): 11 s on 16 vCPUs (Intel Xeon).", "BoltzTraP2, band interpolation and Boltzmann transport, 2 runs (5 atoms, 4 bands): 6 s (66 irreducible k-points) and 7 s (153 irreducible k-points) on 4 vCPUs (AMD EPYC).", "Together these used 7.6 vCPU-minutes."]}}